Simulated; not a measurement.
{"formula": "YAm4O9", "space_group": "Imm2", "property": "plasma frequency and Fermi velocity", "method": {"name": "r²SCAN", "program": "The DFT code and BoltzTraP2 26.3.1", "known_error": "In our tests on 28 metals, its plasma frequencies missed the measured ones by 13% in the median and were mostly too high, most of all in the magnets Fe and FeSn, at 1.7 and 2.6 times the measured."}, "notes": ["BoltzTraP2 interpolated the bands from 507 irreducible k-points. The sums over the Fermi surface are at 300 K, without spin–orbit coupling. The plasma frequency is Drude's, unscreened. All electrons are taken to have one mean free path λ, which isn't calculated. Correlations that make electrons heavier are left out.", "In reality an actinide's 5f bands are much changed by spin–orbit coupling and by correlation, which are left out, so these figures are only a rough guide wherever those bands reach the Fermi level.", "These are the figures of the magnetic order that is given, and can change much with that order.", "The remaining notes are on the crystal's structure and ground state.", "Nearly all the compounds of Am from which the hull is built are copies of like elements' compounds, so a missing competing phase is likelier than usual.", "A partly filled 5f shell has several states in r²SCAN, and a calculation can end in one that is up to 0.1 eV per atom above the lowest, with another gap and another ranking of the magnetic orders. In our tests against measurement, r²SCAN bound trivalent americium too weakly, by about 0.8 eV for each Am atom, and tetravalent by 0.4. So it can make americium divalent where it really isn't.", "r²SCAN can give a metal moments that are too large, or that the real one lacks, and can choose the wrong order."], "caution": "The crystal's structure or ground state is in some doubt; see the notes after the results.", "structure": {"cell": {"a": 3.787, "b": 19.206, "c": 5.423}, "sites": [["Y", "2a", 0, 0, 0], ["Am", "4d", 0, 0.1991, 0.0505], ["Am", "4d", 0, 0.3954, 0.0552], ["O", "2b", 0, 0.5, 0.2878], ["O", "4d", 0, 0.0824, 0.3039], ["O", "4d", 0, 0.1055, 0.7989], ["O", "4d", 0, 0.2957, 0.3016], ["O", "4d", 0, 0.3042, 0.8013]], "relaxed_in": "r²SCAN", "starting_structure": "a guess, made by putting other elements into another crystal's structure, with its cell estimated from like compounds, by learned potentials and a fit to DFT's volumes"}, "values": {"plasma_frequency_eV": 1.15, "rms_fermi_velocity_1e5_m_per_s": 1.1, "resistivity_times_mean_free_path_1e-16_ohm_m2": 46.5, "lowest_plasma_frequency_eV": 0.48, "highest_plasma_frequency_eV": 1.77, "resistivity_times_mean_free_path_along_best_axis_1e-16_ohm_m2": 20.7, "resistivity_times_mean_free_path_along_worst_axis_1e-16_ohm_m2": 182, "spin_polarisation_of_current_percent": 100}, "ground_state": {"method": "r²SCAN", "program": "dft", "energy_above_hull_meV_per_atom": 45, "magnetic_order": "ferromagnetic", "kind_of_order_is_decided_in_this_method": false}, "notes_on_the_results": {"notes": ["The plasma frequency is 1.77 eV along a, 0.76 along c and 0.48 along b, with a root mean square of 1.15.", "The resistivity times λ is 20.7 × 10⁻¹⁶ Ω m² along a, 94.4 along c and 182 along b, with a harmonic mean of 46.5.", "The mean plasma frequency is 1.15 eV for the majority spin and 0.00 eV for the minority spin, which add in squares. In these sums the two spins have 0.59 and 0.00 states per eV and atom. With one relaxation time, the current's spin polarisation is 100%, in favour of the majority spin.", "The remaining notes are on the crystal's structure and ground state.", "The ground state's moments on americium are the spins alone, without the orbital moments that spin–orbit coupling brings. The real moments on americium, and their order, may be quite different, or they may vanish.", "The magnetic order is undecided, since the lowest states are too close to rank with confidence.", "r²SCAN puts the filled 5f levels of americium too high and the empty ones too low, which can close a gap, and then makes its magnetic order unreliable. Such salts are usually insulators, so the real crystal may well have a gap."]}, "run_times": {"this_property": ["r²SCAN single point with band energies, 6 runs (14 atoms, 480 k-points, spin-polarised): from 73 s (bands at 181 k-points) to 3.7 min (bands at 320 k-points) on 16 vCPUs, summing to 16 min.", "BoltzTraP2, band interpolation and Boltzmann transport, 3 runs (14 atoms, 9 bands): from 4 s (76 irreducible k-points) to 5 s (507 irreducible k-points) on 4 vCPUs (Intel Xeon), summing to 13 s.", "Together these used 4.2 vCPU-hours."]}}